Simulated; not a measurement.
{"material": "CuPd(110) on LiGaO₂(100) (β-NaFeO₂ structure)", "family": "metal films on oxides and halides", "design": {"metal": "CuPd(110)", "substrate": "LiGaO2(100)"}, "interface": "CuPd(110) on LiGaO₂(100) (β-NaFeO₂ structure)", "metal_structure": "caesium chloride", "model": "A clean film on a clean face, at 0 K. It is strained to a common cell with at least six of its atoms to a layer, and never to a smaller one or a multiple of that, even where the two lattices match, so it usually meets the face at many different sites. The work of adhesion is the work to part them, or twice the metal's surface energy if that is less. The contact angle follows from it by the Young–Dupré equation.", "method": "r²SCAN+rVV10 with PAW, in the DFT code. The learned potential PET-MAD searched for the face's reconstruction and the film's placing, and DFT relaxed the lowest that it found, with the ceramic's lower half held and the film's outer layers rigid. There is no dipole correction. The search had left different reconstructions on the slab's top and its underside, and the film was laid on each. The first is the top's, and the second is the underside's, copied to the top. The work is counted from the more stable interface, which is the first, to the lower of the two bare slabs and of the two free films. The structures, the distances and the work before the sides relax are that interface's. The ceramic's surface energy is that of a slab with the lower of those two reconstructions on both sides, by r²SCAN+rVV10, with its own PAW datasets and a smooth cutoff centred on 540 eV. Each material's crystal, the ceramic's surface energy and the metal's were calculated once beforehand, and aren't among this design's timed runs. The crystals are from the DFT code, and a surface energy whose method isn't given above is from the DFT code.", "check_against_measurements": {"summary": "The work of adhesion was compared with published wetting, mostly read at second hand (Harding 1970, Ogino 1973, Li 1992, Gladkikh 2015, and others). Nearly all is of liquid drops, whose works were divided by 0.78, the median ratio of the liquids' measured tensions to the calculated surface energies. On 46 pairs, changes were 0.73 J/m² off, against 0.84 for predicting none, but changes of substrate alone were no better than predicting none, and Fe, Co and Ni on silica came out about 1 J/m² too low. So the least change is supported only for a change of metal. A single contact angle, fitted to all pairs, does better, at 0.60. Pairs that reacted in the laboratory were left out, though some are allowed here, such as Ti on MgO. The angle was not scored, and the height and the barrier are unchecked. Three pairs that were found later, on Y₂O₃ and BaTiO₃, were missed by 0.4 to 0.6 J/m², and leave those figures nearly as they are. Only 16 of the listed crystals were compared, so the rest are unchecked, as are films of Sb, Bi and compounds.", "properties": {"work of adhesion": {"bar": "missed, with an error in a change of 0.73 J/m² where at most 0.45 was allowed, and 73% of signs right where 80% were needed", "least_change_taken_as_resolved": "0.8 J/m²"}}, "failed": {"a work of adhesion's change between two substrates": "an error in a change of 0.68 J/m², against a bar of 0.45 and 0.60 for predicting no change"}}, "warnings": ["The film is perfectly ordered, and none of its elements is let gather at a face. Its contact angle is only formal."], "caution": "Some of these results are doubtful; see the notes after them.", "work_of_adhesion_J_per_m2": 1.02, "work_to_part_J_per_m2": 1.02, "work_to_part_before_sides_relax_J_per_m2": 2.29, "work_to_part_by_PET_MAD_J_per_m2": null, "given_back_as_sides_relax_J_per_m2": null, "contact_angle_degrees": 118, "metal_surface_energy_J_per_m2": 1.95, "ceramic_surface_energy_mean_of_both_faces_J_per_m2": 0.98, "first_layer_above_highest_ceramic_atom_angstrom": 2.04, "first_layer_to_nearest_ceramic_atom": {"Cu–O": {"least_angstrom": 2.08, "mean_angstrom": 2.7, "film_atoms": 8, "film_atoms_near_the_least": 3, "near_means_within_angstrom": 0.35}, "Cu–Ga": {"least_angstrom": 2.74, "mean_angstrom": 3.14, "film_atoms": 8, "film_atoms_near_the_least": 5, "near_means_within_angstrom": 0.35}, "Cu–Li": {"least_angstrom": 2.69, "mean_angstrom": 3.05, "film_atoms": 8, "film_atoms_near_the_least": 5, "near_means_within_angstrom": 0.35}, "Pd–O": {"least_angstrom": 2.12, "mean_angstrom": 2.8, "film_atoms": 8, "film_atoms_near_the_least": 3, "near_means_within_angstrom": 0.35}, "Pd–Ga": {"least_angstrom": 2.39, "mean_angstrom": 2.98, "film_atoms": 8, "film_atoms_near_the_least": 3, "near_means_within_angstrom": 0.35}, "Pd–Li": {"least_angstrom": 2.63, "mean_angstrom": 3.27, "film_atoms": 8, "film_atoms_near_the_least": 2, "near_means_within_angstrom": 0.35}}, "in_the_top_angstrom_of_a_cell_of_the_bare_face": "4 O, 2 Li and 2 Ga, for the reconstruction under the film", "area_angstrom2": 94.7, "film_principal_strains": [0.0196, -0.0667], "angle_as_laid_between_film_shortest_in_plane_bond_and_face_shortest_repeat_degrees": 0.0, "k_mesh": [5, 2, 1], "electron_barrier_with_HSE06_edges_eV": 2.19, "ceramic_HSE06_gap_on_its_mesh_eV": 5.14, "barrier_range_over_the_middle_atoms_eV": 1.46, "barrier_definition": "The bulk's HSE06 conduction edge, lined up on the electrostatic potential at the slab's middle atoms, less the slab's r²SCAN+rVV10 Fermi level. The range is the span of those atoms' line-ups. That span is between single sites of a thin, relaxed slab, and isn't the mean's error. In 173 test designs the innermost atoms alone moved the mean by at most about 0.25 eV.", "crystals": ["LiGaO₂ is indexed in Pna21, with a = 5.373 Å, b = 6.331 Å, c = 4.986 Å, as DFT relaxed it. It started from the Crystallography Open Database's entry 1526802, which PET-MAD relaxed first.", "CuPd is indexed in Pm-3m, with a = 2.966 Å, as DFT relaxed it. It started from the Crystallography Open Database's entry 9008813, which PET-MAD relaxed first."], "structure_relaxed_by_PET_MAD": {"cell_angstrom": [[0.0, 4.986, 0.0], [-18.994, 0.0, 0.0], [0.0, 0.0, 28.535]], "elements": ["O", "O", "O", "Ga", "Ga", "Ga", "Li", "Li", "Li", "O", "O", "O", "O", "O", "O", "Li", "Li", "Li", "Ga", "Ga", "Ga", "O", "O", "O", "O", "O", "O", "Ga", "Ga", "Ga", "Li", "Li", "Li", "O", "O", "O", "O", "O", "O", "Li", "Li", "Li", "Ga", "Ga", "Ga", "O", "O", "O", "O", "O", "O", "Ga", "Ga", "Ga", "Li", "Li", "Li", "O", "O", "O", "O", "O", "O", "Li", "Li", "Li", "Ga", "Ga", "Ga", "O", "O", "O", "O", "O", "O", "Ga", "Ga", "Ga", "Li", "Li", "Li", "O", "O", "O", "O", "O", "O", "Li", "Li", "Li", "Ga", "Ga", "Ga", "O", "O", "O", "Pd", "Pd", "Pd", "Pd", "Pd", "Pd", "Pd", "Pd", "Cu", "Cu", "Cu", "Cu", "Cu", "Cu", "Cu", "Cu", "Pd", "Pd", "Pd", "Pd", "Pd", "Pd", "Pd", "Pd", "Cu", "Cu", "Cu", "Cu", "Cu", "Cu", "Cu", "Cu", "Pd", "Pd", "Pd", "Pd", "Pd", "Pd", "Pd", "Pd", "Cu", "Cu", "Cu", "Cu", "Cu", "Cu", "Cu", "Cu", "Pd", "Pd", "Pd", "Pd", "Pd", "Pd", "Pd", "Pd", "Cu", "Cu", "Cu", "Cu", "Cu", "Cu", "Cu", "Cu"], "positions_angstrom": [[-2.401, 0.642, 5.5], [-8.732, 0.642, 5.5], [-15.063, 0.642, 5.5], [-3.971, 0.051, 6.17], [-10.302, 0.051, 6.17], [-16.633, 0.051, 6.17], [-18.28, 2.515, 5.519], [-5.618, 2.515, 5.519], [-11.949, 2.515, 5.519], [-5.557, 0.669, 5.578], [-11.889, 0.669, 5.578], [-18.22, 0.669, 5.578], [-0.811, 3.185, 6.207], [-7.142, 3.185, 6.207], [-13.473, 3.185, 6.207], [-2.34, 2.503, 5.521], [-8.672, 2.503, 5.521], [-15.003, 2.503, 5.521], [-0.82, 4.982, 6.258], [-7.151, 4.982, 6.258], [-13.483, 4.982, 6.258], [-3.992, 3.185, 6.326], [-10.323, 3.185, 6.326], [-16.655, 3.185, 6.326], [-0.87, 0.578, 8.069], [-7.202, 0.578, 8.069], [-13.533, 0.578, 8.069], [-3.97, 2.577, 8.057], [-10.301, 2.577, 8.057], [-16.633, 2.577, 8.057], [-0.788, 2.545, 7.984], [-7.119, 2.545, 7.984], [-13.45, 2.545, 7.984], [-3.9, 0.679, 8.064], [-10.231, 0.679, 8.064], [-16.563, 0.679, 8.064], [-2.444, 3.165, 8.901], [-8.775, 3.165, 8.901], [-15.106, 3.165, 8.901], [-5.544, 0.05, 8.96], [-11.876, 0.05, 8.96], [-18.207, 0.05, 8.96], [-2.368, 0.029, 8.968], [-8.699, 0.029, 8.968], [-15.03, 0.029, 8.968], [-5.466, 3.073, 9.004], [-11.798, 3.073, 9.004], [-18.129, 3.073, 9.004], [-2.395, 0.582, 10.717], [-8.692, 0.581, 10.723], [-15.011, 0.592, 10.719], [-5.554, 2.532, 10.78], [-11.88, 2.552, 10.783], [-18.228, 2.54, 10.758], [-2.439, 2.553, 10.792], [-8.742, 2.553, 10.778], [-15.054, 2.562, 10.772], [-5.635, 0.674, 10.837], [-11.965, 0.695, 10.853], [-18.311, 0.686, 10.831], [-0.767, 3.184, 11.555], [-7.085, 3.171, 11.598], [-13.397, 3.195, 11.627], [-3.994, 0.04, 11.7], [-10.306, 0.064, 11.679], [-16.635, 0.07, 11.631], [-0.867, 0.044, 11.611], [-7.173, 0.035, 11.639], [-13.504, 0.06, 11.658], [-4.09, 3.053, 11.797], [-10.386, 3.082, 11.75], [-16.718, 3.098, 11.674], [-0.941, 0.628, 13.356], [-7.22, 0.584, 13.404], [-13.569, 0.624, 13.427], [-4.056, 2.514, 13.586], [-10.343, 2.564, 13.536], [-16.707, 2.591, 13.45], [-0.803, 2.567, 13.438], [-7.116, 2.544, 13.512], [-13.437, 2.599, 13.574], [-3.91, 0.654, 13.597], [-10.216, 0.708, 13.553], [-16.548, 0.742, 13.48], [-2.437, 3.163, 14.278], [-8.771, 3.2, 14.327], [-15.17, 3.229, 14.294], [-5.585, 4.945, 14.24], [-11.905, 5.03, 14.207], [-18.249, 5.075, 14.027], [-2.36, 5.044, 14.423], [-8.69, 5.086, 14.418], [-15.053, 5.123, 14.424], [-5.553, 3.044, 14.503], [-11.794, 3.162, 14.467], [-18.206, 3.224, 14.274], [-1.566, 5.247, 16.694], [-18.194, 8.772, 16.324], [-6.215, 7.198, 16.466], [-3.965, 8.838, 16.739], [-8.732, 5.532, 16.773], [-13.554, 6.815, 16.736], [-11.239, 8.354, 16.53], [-15.91, 5.395, 16.684], [-3.861, 6.316, 16.624], [-1.658, 7.7, 16.227], [-8.674, 8.012, 16.388], [-6.367, 4.704, 16.797], [-11.204, 5.861, 16.763], [-15.787, 7.884, 16.248], [-13.55, 9.338, 16.63], [-18.309, 6.319, 16.524], [-2.781, 7.303, 18.74], [-0.488, 3.673, 18.643], [-7.693, 8.854, 18.796], [-5.109, 5.615, 18.804], [-9.922, 6.969, 18.771], [-14.791, 8.524, 18.727], [-12.478, 5.193, 18.845], [-17.091, 7.244, 18.533], [-2.73, 4.813, 18.887], [-0.385, 6.174, 18.792], [-7.436, 6.404, 18.744], [-5.253, 8.102, 18.805], [-10.129, 4.445, 18.701], [-14.882, 6.032, 18.893], [-12.36, 7.695, 18.812], [-17.227, 9.737, 18.741], [-1.676, 6.027, 20.938], [-18.296, 7.896, 20.938], [-6.424, 7.273, 20.938], [-4.05, 9.143, 20.938], [-8.798, 5.403, 20.938], [-13.547, 6.65, 20.938], [-11.173, 8.52, 20.938], [-15.921, 4.78, 20.938], [-4.05, 6.65, 20.938], [-1.676, 8.52, 20.938], [-8.798, 7.896, 20.938], [-6.424, 4.78, 20.938], [-11.173, 6.027, 20.938], [-15.921, 7.273, 20.938], [-13.547, 9.143, 20.938], [-18.295, 5.403, 20.938], [-2.863, 7.585, 23.035], [-0.489, 4.468, 23.035], [-7.611, 8.831, 23.035], [-5.237, 5.715, 23.035], [-9.986, 6.962, 23.035], [-14.734, 8.208, 23.035], [-12.36, 5.092, 23.035], [-17.108, 6.338, 23.035], [-2.863, 5.092, 23.035], [-0.488, 6.962, 23.035], [-7.611, 6.338, 23.035], [-5.237, 8.208, 23.035], [-9.986, 4.468, 23.035], [-14.734, 5.715, 23.035], [-12.36, 7.585, 23.035], [-17.108, 8.832, 23.035]]}, "structure_relaxed_by_DFT": {"cell_angstrom": [[0.0, 4.986, 0.0], [-18.994, 0.0, 0.0], [0.0, 0.0, 28.535]], "elements": ["O", "O", "O", "Ga", "Ga", "Ga", "Li", "Li", "Li", "O", "O", "O", "O", "O", "O", "Li", "Li", "Li", "Ga", "Ga", "Ga", "O", "O", "O", "O", "O", "O", "Ga", "Ga", "Ga", "Li", "Li", "Li", "O", "O", "O", "O", "O", "O", "Li", "Li", "Li", "Ga", "Ga", "Ga", "O", "O", "O", "O", "O", "O", "Ga", "Ga", "Ga", "Li", "Li", "Li", "O", "O", "O", "O", "O", "O", "Li", "Li", "Li", "Ga", "Ga", "Ga", "O", "O", "O", "O", "O", "O", "Ga", "Ga", "Ga", "Li", "Li", "Li", "O", "O", "O", "O", "O", "O", "Li", "Li", "Li", "Ga", "Ga", "Ga", "O", "O", "O", "Pd", "Pd", "Pd", "Pd", "Pd", "Pd", "Pd", "Pd", "Cu", "Cu", "Cu", "Cu", "Cu", "Cu", "Cu", "Cu", "Pd", "Pd", "Pd", "Pd", "Pd", "Pd", "Pd", "Pd", "Cu", "Cu", "Cu", "Cu", "Cu", "Cu", "Cu", "Cu", "Pd", "Pd", "Pd", "Pd", "Pd", "Pd", "Pd", "Pd", "Cu", "Cu", "Cu", "Cu", "Cu", "Cu", "Cu", "Cu", "Pd", "Pd", "Pd", "Pd", "Pd", "Pd", "Pd", "Pd", "Cu", "Cu", "Cu", "Cu", "Cu", "Cu", "Cu", "Cu"], "positions_angstrom": [[-2.401, 0.642, 5.5], [-8.732, 0.642, 5.5], [-15.063, 0.642, 5.5], [-3.971, 0.051, 6.17], [-10.302, 0.051, 6.17], [-16.633, 0.051, 6.17], [-18.28, 2.515, 5.519], [-5.618, 2.515, 5.519], [-11.949, 2.515, 5.519], [-5.557, 0.669, 5.578], [-11.889, 0.669, 5.578], [-18.22, 0.669, 5.578], [-0.811, 3.185, 6.207], [-7.142, 3.185, 6.207], [-13.473, 3.185, 6.207], [-2.34, 2.503, 5.521], [-8.672, 2.503, 5.521], [-15.003, 2.503, 5.521], [-0.82, 4.982, 6.258], [-7.151, 4.982, 6.258], [-13.483, 4.982, 6.258], [-3.992, 3.185, 6.326], [-10.323, 3.185, 6.326], [-16.655, 3.185, 6.326], [-0.87, 0.578, 8.069], [-7.202, 0.578, 8.069], [-13.533, 0.578, 8.069], [-3.97, 2.577, 8.057], [-10.301, 2.577, 8.057], [-16.633, 2.577, 8.057], [-0.788, 2.545, 7.984], [-7.119, 2.545, 7.984], [-13.45, 2.545, 7.984], [-3.9, 0.679, 8.064], [-10.231, 0.679, 8.064], [-16.563, 0.679, 8.064], [-2.444, 3.165, 8.901], [-8.775, 3.165, 8.901], [-15.106, 3.165, 8.901], [-5.544, 0.05, 8.96], [-11.876, 0.05, 8.96], [-18.207, 0.05, 8.96], [-2.368, 0.029, 8.968], [-8.699, 0.029, 8.968], [-15.03, 0.029, 8.968], [-5.466, 3.073, 9.004], [-11.798, 3.073, 9.004], [-18.129, 3.073, 9.004], [-2.392, 0.589, 10.714], [-8.688, 0.584, 10.722], [-15.006, 0.599, 10.715], [-5.552, 2.53, 10.774], [-11.875, 2.548, 10.777], [-18.221, 2.538, 10.752], [-2.434, 2.552, 10.787], [-8.736, 2.552, 10.784], [-15.049, 2.562, 10.766], [-5.631, 0.674, 10.838], [-11.957, 0.692, 10.847], [-18.301, 0.685, 10.828], [-0.762, 3.186, 11.545], [-7.077, 3.172, 11.601], [-13.396, 3.195, 11.611], [-3.988, 0.042, 11.693], [-10.302, 0.063, 11.676], [-16.625, 0.07, 11.622], [-0.862, 0.044, 11.599], [-7.172, 0.035, 11.638], [-13.5, 0.058, 11.649], [-4.081, 3.06, 11.776], [-10.379, 3.084, 11.738], [-16.707, 3.104, 11.653], [-0.929, 0.639, 13.335], [-7.208, 0.589, 13.4], [-13.551, 0.631, 13.41], [-4.038, 2.516, 13.559], [-10.337, 2.558, 13.521], [-16.681, 2.589, 13.425], [-0.79, 2.573, 13.412], [-7.101, 2.549, 13.522], [-13.427, 2.6, 13.548], [-3.898, 0.659, 13.584], [-10.206, 0.705, 13.543], [-16.524, 0.743, 13.462], [-2.418, 3.167, 14.248], [-8.766, 3.194, 14.31], [-15.154, 3.232, 14.269], [-5.576, 4.953, 14.228], [-11.898, 5.031, 14.193], [-18.233, 5.074, 13.993], [-2.341, 5.048, 14.404], [-8.68, 5.076, 14.409], [-15.03, 5.123, 14.416], [-5.512, 3.059, 14.508], [-11.797, 3.165, 14.432], [-18.187, 3.22, 14.24], [-1.576, 5.243, 16.674], [-18.221, 8.762, 16.28], [-6.238, 7.167, 16.484], [-4.004, 8.835, 16.673], [-8.726, 5.536, 16.756], [-13.551, 6.814, 16.682], [-11.261, 8.404, 16.506], [-15.946, 5.4, 16.646], [-3.864, 6.314, 16.592], [-1.701, 7.709, 16.202], [-8.689, 8.022, 16.38], [-6.384, 4.674, 16.778], [-11.192, 5.912, 16.764], [-15.781, 7.896, 16.235], [-13.59, 9.34, 16.616], [-18.342, 6.316, 16.524], [-2.773, 7.288, 18.679], [-0.477, 3.682, 18.601], [-7.688, 8.807, 18.752], [-5.108, 5.619, 18.758], [-9.929, 7.006, 18.735], [-14.788, 8.52, 18.696], [-12.486, 5.185, 18.803], [-17.103, 7.262, 18.483], [-2.747, 4.795, 18.844], [-0.383, 6.18, 18.775], [-7.456, 6.349, 18.752], [-5.231, 8.103, 18.776], [-10.117, 4.482, 18.686], [-14.886, 6.029, 18.838], [-12.368, 7.684, 18.772], [-17.23, 9.758, 18.717], [-1.679, 6.023, 20.892], [-18.299, 7.893, 20.892], [-6.428, 7.27, 20.892], [-4.053, 9.14, 20.892], [-8.802, 5.4, 20.892], [-13.55, 6.647, 20.892], [-11.176, 8.516, 20.892], [-15.925, 4.777, 20.892], [-4.053, 6.647, 20.892], [-1.679, 8.516, 20.892], [-8.802, 7.893, 20.892], [-6.428, 4.777, 20.892], [-11.176, 6.023, 20.892], [-15.925, 7.27, 20.892], [-13.55, 9.14, 20.892], [-18.299, 5.4, 20.892], [-2.866, 7.582, 22.989], [-0.492, 4.465, 22.989], [-7.615, 8.828, 22.989], [-5.241, 5.712, 22.989], [-9.989, 6.958, 22.989], [-14.738, 8.205, 22.989], [-12.363, 5.088, 22.989], [-17.112, 6.335, 22.989], [-2.866, 5.088, 22.989], [-0.492, 6.958, 22.989], [-7.615, 6.335, 22.989], [-5.24, 8.205, 22.989], [-9.989, 4.465, 22.989], [-14.738, 5.712, 22.989], [-12.363, 7.582, 22.989], [-17.112, 8.828, 22.989]]}, "notes_on_the_results": {"warnings": ["The first layer's atoms have moved sideways against one another by 0.5 Å in rms, so that layer has turned or rearranged under the rest of the film, and the results are for that structure.", "The film lies on a reconstruction that, when bare, is 0.67 J/m² above the other. The work to part assumes that the face has time to rebuild as it's bared, and would be 1.70 J/m² if it hadn't. A film that is laid cold may stay on the lower reconstruction, where it takes 0.76 J/m² to part.", "The face's reconstructions come from short searches, so the film or the bare face may prefer yet another."], "why_null": "work_to_part_by_PET_MAD_J_per_m2 and given_back_as_sides_relax_J_per_m2 weren't calculated for the slabs that give the work to part."}, "run_times": ["search of a film's placings with PET-MAD (160 atoms): 262 s on 16 vCPUs (AMD EPYC).", "r²SCAN+rVV10 relaxation of a slab, 5 runs (64 to 160 atoms): 125 to 454 s each on 16 vCPUs (AMD EPYC).", "r²SCAN+rVV10 single point of a bare slab, 2 runs (96 atoms): 47 to 84 s each on 16 vCPUs (Intel Xeon).", "r²SCAN+rVV10 single point of a bare film in the DFT code, 2 runs (64 atoms): 101 to 121 s each on 16 vCPUs (Intel Xeon).", "r²SCAN+rVV10 single point of a joined cell, 2 runs (160 atoms): 176 to 420 s each on 16 vCPUs (Intel Xeon).", "r²SCAN+rVV10 single point of a crystal (16 atoms): 12 s on 16 vCPUs (Intel Xeon).", "HSE06 single point of a crystal (16 atoms): 16 s on 16 vCPUs (AMD EPYC).", "search of a film's placings with PET-MAD (160 atoms): 160 s on 16 vCPUs (AMD EPYC).", "r²SCAN+rVV10 relaxation of a joined cell (160 atoms): 449 s on 16 vCPUs (AMD EPYC).", "r²SCAN+rVV10 relaxation of a bare slab, 2 runs (96 atoms): 124 s each on 16 vCPUs (Intel Xeon).", "r²SCAN+rVV10 relaxation of a bare film in the DFT code, 2 runs (64 atoms): 153 to 421 s each on 16 vCPUs (AMD EPYC, Intel Xeon)."]}